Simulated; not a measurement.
{"step": "Ti(N(CH3)2)* + H* → Ti* + HN(CH3)2*", "face": "Al₃Ti(110)", "about": "Part of a network of reactions for the thermal atomic layer deposition of Al3Ti on itself. The slab was cut from the crystal at rev-vdW-DF2's lattice (a = 3.833, c = 8.610 Å), and is 8.1 Å thick, with its lowest 57% of atoms held and Al outermost. In rev-vdW-DF2 it had the lowest surface energy of 23 endings of 9 low-index faces that aren't polar, each in its smallest cell, at chemical potentials midway between those of the film's equilibria with its two neighbouring solids. In rev-vdW-DF2's tests of this slab with Cl, CO and an adatom, a finer k-mesh than the energies' moved an energy of adsorption by up to 0.03 eV (1.9%), a wider cell (where the site was the same) by 0.007 eV (0.5%), and more held layers by 0.07 eV (4.5%), where the percentages are of those energies' mean size.", "method": "Plane-wave PAW DFT in our DFT code. rev-vdW-DF2 made the structures and vibrations, from starts that learned potentials proposed, and r²SCAN+rVV10, optB88-vdW and RPBE are single points on those structures. optB88-vdW is close kin to rev-vdW-DF2, so their agreement shows little, and RPBE has no dispersion, so it binds large fragments too weakly. A star marks what is adsorbed. Each fragment is alone in its cell on a clean face, where a film that grows is crowded and rough. Energies are electronic, with no zero-point energy unless they say so. The slab is Al66Ti18, with its lowest 48 atoms held, in a cell of 1.40 nm² by 25 Å, with a dipole correction. Its k-mesh is 2×2 shifted for structures and 3×3 shifted for energies, which are extrapolated from a Gaussian smearing of 0.2 eV. Each energy had a search for lower electronic states. rev-vdW-DF2's also tested for a magnet, and the other methods have spin only where it found one. Wavenumbers are with the slab held still, so by the reduced mass the stretch of a bond to one of its atoms is too low, by up to about half where that atom is much the lighter. Reactants and products are each at their lowest found, and apart, from runs that aren't among those timed here. Atoms count as bonded within 1.22 times the sum of their covalent radii plus 0.1 Å, and hollows of different stacking aren't told apart.", "search": "The learned potential PET-MAD began 36 scans and 80 guesses with the bonds half made, and refined the lowest, which it also tried at 24 other places. Another learned potential climbed from 32 copies of the lowest tops. DFT tried 3 of the lowest paths, and a lower one may exist. Moves between sites and conformers are taken to be faster than the step. One calculator jumped between all these structures, which is the likely cause of any warning on its trajectory's energy.", "known_errors": ["Against 15 barriers of small molecules on Ru, Rh, Ir and NiAl, derived from measurements (three are those of functionals that match molecular beams, one of them RPBE), the mean absolute error was 0.41 eV (46% of the mean size) in rev-vdW-DF2, 0.50 (55%) in r²SCAN+rVV10, 0.35 (39%) in optB88-vdW and 0.16 (18%) in RPBE. On average rev-vdW-DF2 put the 7 from the gas 0.56 eV (77%) too low, the 5 splittings on the surface 0.29 eV (31%) too low and the 3 recombinations 0.28 eV (22%) too high. In rev-vdW-DF2, 29 differences between them of over 0.2 eV (0.87 on average) were 58% off, and 86% had the right sign. So rev-vdW-DF2 missed our pass mark (0.2 eV and 25%, with differences under 50% off and 85% right in sign). RPBE met it. Trends between faces are barely tested. No measured case had a halogen, a precursor or a large ligand, or was on Mo or a silicide.", "In all 26 whole reactions that were checked against tabulated enthalpies (of metal halides, carbonyls and RuO₄), all four methods put the way from the gaseous precursor to the film too far uphill, by a mean 1.6 to 1.9 eV a molecule (47% to 57% of the mean size). Their spread doesn't show this error, and how it's shared among the steps is unknown.", "A random 162 steps were searched again on PET-MAD alone, about three times as hard and from another seed. In rev-vdW-DF2 its top was over 0.1 eV lower (about 14% of a typical barrier) in 24, and that much higher in 11. Only 10 of the lower ones were converged saddles that lead to the products, and those were at most 0.5 eV lower.", "As a test of the program alone, VASP made r²SCAN+rVV10 single points on the same structures for 1099 steps of smaller fragments without spin. Its barriers differed from our DFT code's by a mean 0.004 eV (0.6% of their mean size), and by at most 0.03."], "outcome": "The top is a saddle that was converged on DFT's forces, with a negative curvature along its mode. DFT relaxations from its two sides gave the structures before and after it. Those could stop at 0.05 eV/Å, so either may be a shelf and no true minimum.", "top_above_the_reactants_eV": {"rev-vdW-DF2": 1.44, "r²SCAN+rVV10": 1.54, "optB88-vdW": 1.49, "RPBE": 1.4, "range": "0.14 eV, 10% of their mean size (0.10 eV without RPBE)"}, "reaction_energy_eV": {"rev-vdW-DF2": 0.57, "r²SCAN+rVV10": 0.58, "optB88-vdW": 0.58, "RPBE": 0.29, "range": "0.29 eV, 57% of their mean size (0.01 eV without RPBE)", "signs": "agree"}, "rates": {"about": "By transition-state theory, at kT/h over the highest in free energy of the top and the two sides, with no tunnelling, diffusion or count of equivalent paths. Where two fragments meet, a constant is per site, and is to be multiplied by both coverages. The adsorbate's atoms vibrate harmonically on a rigid slab, with imaginary modes and those under 50 cm⁻¹ raised to that, which understates the entropy of what is loosely bound.", "°C": [200, 300, 400], "forward": {"rev-vdW-DF2_zero_point_change_to_the_top_eV": -0.01, "rev-vdW-DF2_prefactor_over_the_top_at_300_°C_per_s": "8.6e+12", "log10_rate_constant_per_s": {"rev-vdW-DF2": [-2.4, 0.3, 2.2], "r²SCAN+rVV10": [-3.5, -0.6, 1.4], "optB88-vdW": [-3.0, -0.2, 1.8], "RPBE": [-2.0, 0.7, 2.5], "range": [1.5, 1.3, 1.1], "range_without_RPBE": [1.1, 0.9, 0.8]}}, "backward": {"rev-vdW-DF2_zero_point_change_to_the_top_eV": -0.21, "rev-vdW-DF2_prefactor_over_the_top_at_300_°C_per_s": "1.6e+12", "log10_rate_constant_per_s": {"rev-vdW-DF2": [5.0, 6.3, 7.3], "r²SCAN+rVV10": [4.1, 5.6, 6.6], "optB88-vdW": [4.6, 6.0, 6.9], "RPBE": [2.5, 4.3, 5.5], "range": [2.5, 2.0, 1.8], "range_without_RPBE": [0.9, 0.7, 0.7]}}}, "in_rev-vdW-DF2": {"apart": {"Ti(N(CH3)2)*": "Ti to 4 Al and 1 Ti; N to 1 Al", "H*": "H to 2 Al and 1 Ti", "Ti*": "Ti to 4 Al and 1 Ti", "HN(CH3)2*": "N to 1 Al"}, "along_the_path": {"before": {"eV_against_the_top_on_the_structures_mesh": -1.69, "parting_Ti1–N6_Å": 2.08, "forming_N6–H11_Å": 2.61, "bonded": "Ti to 4 Al and 1 Ti; N to 1 Al; H to 1 Al"}, "top": {"eV_against_the_top_on_the_structures_mesh": 0.0, "parting_Ti1–N6_Å": 2.33, "forming_N6–H11_Å": 1.26, "bonded": "Ti to 4 Al and 1 Ti; N to 1 Al"}, "after": {"eV_against_the_top_on_the_structures_mesh": -0.46, "parting_Ti1–N6_Å": 3.33, "forming_N6–H11_Å": 1.03, "bonded": "Ti to 5 Al and 1 Ti; N to 1 Al"}}, "at_the_top": {"bonds_to_the_slab_Å": {"Ti1–Ti(s)": [2.46], "Ti1–Al(s)": [2.75, 2.79, 2.79, 2.82], "N6–Al(s)": [2.12]}, "own_bonds_Å": {"Ti1–C2": 2.65, "Ti1–N6": 2.33, "C2–N6": 1.47, "N6–C7": 1.48, "Ti1–H11": 1.9, "N6–H11": 1.26}, "bader_charge_e": 0.1, "bader_charges_e": {"Ti1": 0.65, "C2": 0.26, "N6": -1.2, "C7": 0.29}, "work_function_eV": {"clean": 4.3, "with_it": 3.49}, "d_band_centre_of_the_bonded_atoms_when_clean_eV": 1.23, "moment_of_the_cell_μB": 0.92, "largest_move_of_a_slab_atom_Å": 0.12, "wavenumbers_cm-1": "1104i 82 101 125 145 176 201 207 226 246 299 358 455 854 872 1030 1060 1096 1131 1198 1369 1387 1409 1428 1438 1494 1593 2685 2915 2918 2978 2992 3012", "structure_Å": "Ti1 0.00 0.00 1.08; C2 1.81 -0.82 2.83; H3 2.88 -1.10 2.82; H4 1.80 0.19 2.33; H5 1.46 -0.70 3.87; N6 1.03 -1.83 2.09; C7 0.97 -3.11 2.84; H8 0.29 -3.79 2.31; H9 1.98 -3.56 2.86; H10 0.61 -2.95 3.87; H11 -0.21 -1.70 1.91; Ti(s) 0.04 -0.01 -1.38; Al(s) -1.41 -2.14 0.08; Al(s) 1.37 2.24 0.05; Al(s) 1.44 -2.16 0.04; Al(s) -1.35 2.24 0.10"}}, "doubts": ["Some of these results are doubtful; see the notes after them."], "notes_on_the_results": {"doubts": ["Ti(N(CH3)2)* had the program's warning on its electronic state: unconfirmed state.", "The top has a moment in r²SCAN+rVV10 that differs from rev-vdW-DF2's by over 2 μB, so that energy may include the slab's own magnetism.", "The minimum just before the top, with the reactants side by side, lies 0.28 eV below them apart, so the barrier from there is that much higher."]}, "run_times": ["a search for a fragment's poses with the learned potential PET-MAD (94 atoms): 419 s on 16 vCPUs (AMD EPYC).", "a search for a step's saddles with the learned potential PET-MAD (95 atoms): 3,612 s on 16 vCPUs (AMD EPYC).", "rev-vdW-DF2 search for a saddle and its ends in our DFT code, with the learned potential PET-MAD choosing the steps (95 atoms): 1,413 s on 16 vCPUs (AMD EPYC).", "rev-vdW-DF2 relaxation of a slab in our DFT code (84 atoms): 22 s on 16 vCPUs (AMD EPYC).", "rev-vdW-DF2 single point on a slab in our DFT code, with a search for lower electronic states, 3 runs (84 to 95 atoms): 16 to 281 s each on 16 vCPUs (AMD EPYC).", "r²SCAN+rVV10 single point on a slab in our DFT code, with a search for lower electronic states, 2 runs (84 to 95 atoms): 87 to 1,057 s each on 16 vCPUs (AMD EPYC).", "optB88-vdW single point on a slab in our DFT code, with a search for lower electronic states, 2 runs (84 to 95 atoms): 23 to 155 s each on 16 vCPUs (AMD EPYC).", "RPBE single point on a slab in our DFT code, with a search for lower electronic states, 2 runs (84 to 95 atoms): 21 to 116 s each on 16 vCPUs (AMD EPYC).", "searches for saddles and their ends with a learned potential, and not DFT (95 atoms): 24 s on one shared H100.", "rev-vdW-DF2 force constants of an adsorbate by finite differences in our DFT code, 2 runs (95 atoms): 697 to 902 s each on 16 vCPUs (AMD EPYC, Intel Xeon)."]}